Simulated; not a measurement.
{"formula": "SrLaMgRuO6", "space_group": "Pc", "property": "orbital make-up of the electronic states", "method": {"name": "r²SCAN, with Löwdin's projections of the states", "program": "our DFT code", "known_error": "In our tests on 61 crystals, our DFT code and VASP agreed within 0.05 eV on a centre and 1 point on a share nine times in ten, but another choice of orbitals often changes a share by 10 to 60% of itself, and typically moves a centre by 0.1 eV, or by 0.3 for an early metal's d and 0.7 for a metal's p."}, "notes": ["Our DFT code projects the states on free atoms' orbitals, made orthogonal by Löwdin's method, and our own script averages over energy, so counts and shares are approximate.", "A shell's centre is the mean energy of the middle 80% of its filled states, over all its element's atoms, and its marks are the means around their 10% and 90% points. Its count includes its share of the bonds, so a formally empty shell has one too.", "What a shell has below the lowest energy that is counted, as in the 2s bands of N, O and F, is left out, so its count can be short.", "Energies are from the valence-band top, and states are counted down to −12 eV. A shell may have gaps between its marks, so its centre is a mean and needn't be a level. Weight in a distant band can pull a mark far out, and the centre too.", "The shares of the highest filled and the lowest empty state are means over any states that are degenerate with them. Those within 0.3 eV can differ, since a flatter band nearby can outweigh that state.", "The rest of the states lies in shells that aren't named, such as most elements' outer s, or in no orbital, as between the atoms. Most metals' empty p shells aren't projected on, so their neighbours' counts and shares take in part of that weight.", "The empty d shell of Sr is projected on for the shares, and not for the counts.", "The d shells of Sr and La are wide enough to take in part of the neighbours' states, so their weight in the filled states can be too high.", "The f shell of La is empty in the free atom, so its count is mixed in from other states, and its weight in the filled states depends much on the projection.", "The remaining notes are on the crystal's structure and ground state.", "r²SCAN can choose the wrong magnetic order, or give one to a crystal that really has none."], "caution": "The crystal's structure or ground state is in some doubt; see the notes after the results.", "structure": {"cell": {"a": 5.578, "b": 5.581, "c": 9.638, "beta": 125.26}, "sites": [["Sr", "2a", 0, 0.2258, 0], ["La", "2a", 0.4902, 0.2804, 0.5006], ["Mg", "2a", 0.7459, 0.2472, 0.2502], ["Ru", "2a", 0.2462, 0.2494, 0.75], ["O", "2a", 0.0103, 0.4689, 0.7818], ["O", "2a", 0.0745, 0.0278, 0.2865], ["O", "2a", 0.4304, 0.4816, 0.2159], ["O", "2a", 0.485, 0.0398, 0.713], ["O", "2a", 0.5471, 0.2641, 0.9928], ["O", "2a", 0.9294, 0.2413, 0.5064]], "relaxed_in": "r²SCAN", "starting_structure": "a calculated one from the Materials Project"}, "values": {"filled_shells": {"La 5d": {"electrons_per_atom": 1.2, "centre_eV": -3.11, "lower_mark_eV": -5.4, "upper_mark_eV": -1.1}, "La 4f": {"electrons_per_atom": 0.2, "centre_eV": -2.17, "lower_mark_eV": -4.4, "upper_mark_eV": -0.7}, "Ru 4d": {"electrons_per_atom": 5.5, "centre_eV": -4.17, "lower_mark_eV": -5.8, "upper_mark_eV": -0.2}, "O 2p": {"electrons_per_atom": 5.0, "centre_eV": -2.62, "lower_mark_eV": -5.2, "upper_mark_eV": -0.9}}, "shares_within_0.3_eV_of_the_valence_band_top_percent": {"O 2p": 55, "Ru 4d": 38, "La 5d": 2, "Sr 4d": 1, "La 4f": 1, "the rest": 3}, "shares_within_0.3_eV_of_the_conduction_band_bottom_percent": {"Ru 4d": 62, "O 2p": 31, "La 5d": 3, "Sr 4d": 1, "La 4f": 1, "the rest": 3}, "shares_of_the_highest_filled_state_percent": {"O 2p": 57, "Ru 4d": 37, "La 5d": 1, "Sr 4d": 1, "La 4f": 1, "the rest": 3}, "shares_of_the_lowest_empty_state_percent": {"Ru 4d": 62, "O 2p": 30, "La 5d": 3, "Sr 4d": 1, "La 4f": 1, "the rest": 3}}, "ground_state": {"method": "r²SCAN", "program": "our DFT code", "energy_above_hull_meV_per_atom": 0, "magnetic_order": "antiferromagnetic"}, "notes_on_the_results": {"notes": ["The remaining notes are on the crystal's structure and ground state.", "Without a U, the gap in r²SCAN of a compound with moments on an open d shell can be several times too narrow.", "The ground state leaves out spin–orbit coupling, which is strong on Ru, and can change or remove the moments, and with them the order and any gap."]}, "run_times": {"this_property": ["Our DFT code, r²SCAN single point with density of states, 2 runs (40 atoms, 4×4×4 k-mesh, 448-point k-mesh for the density of states, spin-polarised): 12 to 14 min each on 16 vCPUs (AMD EPYC).", "Of these, the runs added for the analysis of the shells (methods run: r²SCAN) used 3.2 vCPU-hours.", "Of these, the runs added for the analysis of the band edges (methods run: r²SCAN) used 3.6 vCPU-hours.", "A calculation may also rest on runs that weren't added for it."]}}